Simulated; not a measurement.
{"formula": "AgZr6N4", "space_group": "Cmcm", "property": "band gap", "method": {"name": "HSE06, without phonons or spin–orbit coupling", "program": "dft", "known_error": "In our tests HSE06 closed several narrow gaps, of up to 0.3 eV, and an optical one of 0.75 eV. A zero can also be false where the real crystal has a lower symmetry."}, "notes": ["The calculation keeps the crystal's symmetry, so it could miss a gap that needs orbitals or charges to order, or atoms to pair."], "structure": {"cell": {"a": 3.322, "b": 11.137, "c": 17.348}, "sites": [["Ag", "4c", 0, 0.1571, 0.25], ["Zr", "4a", 0, 0, 0], ["Zr", "4c", 0, 0.8555, 0.25], ["Zr", "8f", 0, 0.2776, 0.0785], ["Zr", "8f", 0, 0.4651, 0.6466], ["N", "8f", 0, 0.0947, 0.6201], ["N", "8f", 0, 0.3608, 0.5387]], "relaxed_in": "r²SCAN", "starting_structure": "a calculated one from the Alexandria database"}, "values": {"band_gap_eV": 0.0}, "ground_state": {"method": "r²SCAN", "program": "dft", "energy_above_hull_meV_per_atom": 37, "band_gap_eV": 0.0, "magnetic_order": "none"}, "run_times": {"this_property": ["HSE06 single point with band energies (22 atoms, 54 k-points, bands at 10 k-points): 1.8 min on 16 vCPUs (Intel Xeon).", "HSE06 single point (22 atoms, 54 k-points): 55 s on 16 vCPUs (Intel Xeon).", "Together these used 44 vCPU-minutes."]}}